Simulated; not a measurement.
{"formula": "Sr3RuO6", "space_group": "P1", "property": "magnetic moments under pressure", "method": {"name": "r²SCAN, from cells of slightly less and more volume with the shape and atoms relaxed, at 0 K", "program": "dft", "known_error": "In our tests of r²SCAN on three strongly magnetic metals, the net moment's fall with pressure was within 12% of the measured one in two of them, but three times too small in YFe₂, and in 29 crystals whose d ln m/d ln V was 1 or more, another meta-GGA found no magnetic order in half, and typically differed by a factor of two in the rest."}, "notes": ["The remaining notes are on the crystal's structure and ground state.", "Without a U, r²SCAN can turn an insulating oxide or halide with moments into a metal.", "r²SCAN can give a metal moments that are too large, or that the real one lacks, and can choose the wrong order."], "caution": "Some of these results are doubtful; see the notes after them.", "structure": {"cell": {"a": 10.19, "b": 9.986, "c": 10.17, "alpha": 79.42, "beta": 69.4, "gamma": 59.84}, "sites": [["Sr", "1a", 0, 0, 0], ["Sr", "1a", -0.0249, 0.9707, 0.3469], ["Sr", "1a", 0.0106, 0.3413, 0.0302], ["Sr", "1a", 0.0618, 0.6685, 0.8147], ["Sr", "1a", 0.1586, 1.0123, 0.5919], ["Sr", "1a", 0.2871, 0.2878, 0.3392], ["Sr", "1a", 0.3006, 0.6275, 0.4522], ["Sr", "1a", 0.3275, 0.6983, 0.0859], ["Sr", "1a", 0.3907, 1.0206, 0.8363], ["Sr", "1a", 0.3743, 0.3893, 0.9513], ["Sr", "1a", 0.5131, 0.2829, 0.5851], ["Sr", "1a", 0.5929, 0.9241, 0.4481], ["Sr", "1a", 0.6029, 0.6855, 0.259], ["Sr", "1a", 0.666, 0.983, 0.0333], ["Sr", "1a", 0.6898, 0.6485, 0.8962], ["Sr", "1a", 0.7899, 0.2945, 0.7855], ["Sr", "1a", 0.8745, 0.3601, 0.4006], ["Sr", "1a", 0.9136, 0.6425, 0.5544], ["Ru", "1a", 0.1462, 0.313, 0.6882], ["Ru", "1a", 0.3133, 1.0069, 0.1855], ["Ru", "1a", 0.4745, 0.6616, 0.6947], ["Ru", "1a", 0.6413, 0.3224, 0.2086], ["Ru", "1a", 0.819, 0.9896, 0.6841], ["Ru", "1a", 0.9714, 0.6657, 0.1914], ["O", "1a", 0.0316, 0.3237, 0.5643], ["O", "1a", 0.0311, 0.8231, 0.5783], ["O", "1a", 0.0853, 0.4452, 0.1866], ["O", "1a", 0.0701, 0.1789, 0.8219], ["O", "1a", 0.077, 0.6814, 0.3042], ["O", "1a", 0.1429, 0.1275, 0.3292], ["O", "1a", 0.1329, 0.6773, 0.0193], ["O", "1a", 0.1858, 1.0119, 0.08], ["O", "1a", 0.2187, 0.442, 0.5514], ["O", "1a", 0.2519, 0.3173, 0.8159], ["O", "1a", 0.3063, 0.816, 0.8122], ["O", "1a", 0.2975, 0.8285, 0.287], ["O", "1a", 0.3397, 0.128, 0.5951], ["O", "1a", 0.3546, 0.1566, 0.0698], ["O", "1a", 0.3589, 0.5576, 0.7002], ["O", "1a", 0.4228, 0.4441, 0.2026], ["O", "1a", 0.4286, 0.7643, 0.5288], ["O", "1a", 0.4648, 0.987, 0.2724], ["O", "1a", 0.4951, 0.8492, 0.0502], ["O", "1a", 0.5235, 0.544, 0.8731], ["O", "1a", 0.5974, 0.7654, 0.6838], ["O", "1a", 0.5821, 0.1943, 0.3374], ["O", "1a", 0.5929, 0.4422, 0.3726], ["O", "1a", 0.6171, 0.1583, 0.7939], ["O", "1a", 0.6603, 0.4982, 0.6134], ["O", "1a", 0.6992, 0.2158, 0.0468], ["O", "1a", 0.6909, 0.4761, 0.0996], ["O", "1a", 0.7334, 0.9816, 0.5512], ["O", "1a", 0.7751, 0.8398, 0.8009], ["O", "1a", 0.8081, 0.6481, 0.3627], ["O", "1a", 0.8583, 0.666, 0.0715], ["O", "1a", 0.8607, 0.2118, 0.2102], ["O", "1a", 0.8691, 0.1437, 0.5669], ["O", "1a", 0.8464, 0.8874, 0.1971], ["O", "1a", 0.9272, 0.9869, 0.8082], ["O", "1a", 0.9581, 0.4914, 0.7873]], "relaxed_in": "r²SCAN", "starting_structure": "a guess, made by putting other elements into another crystal's structure, and relaxing or resizing it with learned potentials"}, "values": {"log_moment_slope_with_log_volume": 0.19, "hydrostatic_bulk_modulus_GPa": 102}, "ground_state": {"method": "r²SCAN", "program": "dft", "energy_above_hull_meV_per_atom": 0, "magnetic_order": "ferrimagnetic", "kind_of_order_is_decided_in_this_method": false}, "notes_on_the_results": {"notes": ["Those differ slightly, which adds to the error of any difference between the runs, and can by itself fail a check.", "With 2% less and more volume (steps of 0.02 in ln V), and the shape and atoms relaxed, in the same magnetic order, the pressure changes by +2.16 and −1.93 GPa, which is a bulk modulus of 102 GPa. Each 1% of volume changes a by 0.35%, b by 0.29% and c by 0.34%, and the angles too.", "The integral of the spin density's size, which is 0.21 μB per atom, changes by −0.38% when squeezed and by +0.38% when stretched, so d ln m/d ln V is 0.19. The net moment doesn't change.", "The remaining notes are on the crystal's structure and ground state.", "The crystal's relaxation moved far from the starting structure.", "The magnetic order is undecided, since the lowest states are too close to rank with confidence.", "The ground state leaves out spin–orbit coupling, which is strong on Ru, and can change or remove the moments, and with them the order and any gap."]}, "run_times": {"this_property": ["r²SCAN relaxation in a fixed cell, 8 runs (60 atoms, 5×5×5 k-mesh, spin-polarised): from 94 min (6 steps) to 3.4 h (10 steps) on 16 vCPUs (AMD EPYC), summing to 19 h.", "r²SCAN relaxation in a fixed cell (60 atoms, 5×5×5 k-mesh, spin-polarised, 7 steps): 11 min on 16 vCPUs (AMD EPYC).", "Together these used 312 vCPU-hours."]}}